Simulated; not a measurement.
{"formula": "NaBa3MoO6", "space_group": "C2/c", "property": "magnetic ground state among collinear orders", "method": {"name": "r²SCAN+U (U = 2.7 eV on Mo)", "program": "dft", "known_error": "On oxides and halides with a U in our tests, it told rightly whether a magnet has a net moment or is an antiferromagnet in 158 of 184, missed measured ordered moments by 0.3 μB on average, and gave an order to 10 of 11 that really have none. Its competing phases and elements may have used any of our builds. Put on one zero, their energies agreed within 0.13 meV per atom in nine of ten, but about one magnetic run in fifty ended in another state."}, "notes": ["The moments are spins alone, and a site's is that within a sphere whose radius is about 0.4 of its atom's shortest bond. That holds only a third to three quarters of a 4d or 5d ion's spin.", "The gap in r²SCAN+U may be too narrow, but a U on Mo or W can also open a gap in a crystal that is really a metal.", "A U can give moments to a compound with one d electron that really has none, as it does the metal SrVO₃, and VO₂, whose ions really pair.", "With a U, an order of the d orbitals can distort a crystal far more than it really does."], "caution": "Some of these results are doubtful; see the notes after them.", "structure": {"cell": {"a": 9.981, "b": 10.26, "c": 7.039, "beta": 93.04}, "sites": [["Na", "4e", 0, 0.7436, 0.25], ["Ba", "4e", 0, 0.3966, 0.25], ["Ba", "8f", 0.1742, 0.0708, 0.3948], ["Mo", "4c", 0.25, 0.25, 0], ["O", "8f", 0.0743, 0.1568, 0.0477], ["O", "8f", 0.1437, 0.4122, 0.9192], ["O", "8f", 0.2373, 0.189, 0.7406]], "relaxed_in": "r²SCAN+U (U = 2.7 eV on Mo)", "starting_structure": "a guess, made by putting other elements into another crystal's structure, and relaxing or resizing it with learned potentials"}, "values": {"magnetic_order": "ferromagnetic", "kind_of_order_is_decided_in_this_method": false, "net_moment_μB_per_formula_unit": 1.0, "magnetisation_T": 0.065, "site_moments_μB": {"Mo": 0.53}, "list_of_orders": [{"order": "parallel spins", "energy_meV_per_magnetic_atom": 0}, {"order": "spins opposed in none of the Mo–Mo pairs at 5.95 Å, half at 6.22 Å and half at 7.16 Å", "energy_meV_per_magnetic_atom": 0.3}, {"order": "spins opposed in none of the Mo–Mo pairs at 5.95 Å, all at 6.22 Å and all at 7.16 Å", "energy_meV_per_magnetic_atom": 0.7}, {"order": "spins opposed in half of the Mo–Mo pairs at 5.95 Å, half at 6.22 Å and all at 7.16 Å", "energy_meV_per_magnetic_atom": 0.7}, {"order": "spins opposed in all of the Mo–Mo pairs at 5.95 Å, none at 6.22 Å and all at 7.16 Å", "energy_meV_per_magnetic_atom": 0.8}]}, "ground_state": {"method": "r²SCAN+U", "program": "dft", "energy_above_hull_meV_per_atom": 0}, "notes_on_the_results": {"notes": ["By their coarse meshes of k-points, the list's energies can be several meV off.", "The crystal's relaxation began in space group R-3c with 22 atoms in the primitive cell, and didn't keep that symmetry.", "The magnetic order is undecided, since the lowest states are too close to rank with confidence. One of them has opposed spins and no net moment, and the values are for another.", "This is the lowest state found from nine collinear starts. The list's distances and energies, per Mo, are from rougher runs with fewer k-points, on the structure relaxed from parallel spins. With the full k-points, and relaxed only where that promised a gain, the best other state lies 0.3 meV per Mo higher. The gap depends on the order: in r²SCAN+U and on the same k-points, another state, with opposed spins and no net moment, has a gap that is 0.16 eV wider. The list leaves out further states, from +1.1 up.", "The electrons with a U may settle in several states, and this is the lowest that a search found in this cell. The orbitals with a U have less symmetry than the starting structure, and the atoms were free to follow. A run that starts from free atoms' orbitals, with high parallel spins, ends instead in a metal. That lies 20 meV per atom above the lowest state that a search of the orbitals finds, with both on a starting guess that a learned potential had relaxed and DFT hadn't."]}}